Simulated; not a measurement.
{"formula": "Sr2Y2Sn2O", "space_group": "I4/mmm", "property": "Mössbauer parameters", "of": {"nucleus": "119Sn"}, "method": {"name": "r²SCAN", "program": "dft", "known_error": "In our tests its isomer shifts missed 27 measured ones by 0.12 mm/s on average, and its splittings were typically a quarter off, and too large for tin(II)."}, "notes": ["The parameters are for atoms at rest. Velocities are for the γ ray of 23.87 keV. The splitting has the sign of eQVzz, for the excited level's tabulated quadrupole moment Q of −132 mb (Stone, IAEA, INDC(NDS)-0833, 2021).", "The isomer shift is against CaSnO₃ or SnO₂, from the density at the nucleus by a straight line that is fitted to the measured shifts of 27 sites. How well it ranks similar crystals hasn't been tested.", "Spin–orbit coupling is left out, which can move the gradients at and beside Sn. In our tests it moved some heavy elements' by next to nothing, and Bi's in Bi₂Se₃ by over half."], "caution": "The crystal's structure or ground state is in some doubt; see the notes after the results.", "values": {"sites": {"Sn": {"isomer_shift_mm_per_s": 1.77, "quadrupole_splitting_mm_per_s": 0.2, "Vzz_1e21_V_per_m2": -2.35, "asymmetry": 0, "Vzz_axis": "along c (towards a neighbouring Sr)"}}}, "structure": {"cell": {"a": 4.763, "c": 17.395}, "sites": [["Sr", "4e", 0, 0, 0.1721], ["Y", "4c", 0, 0.5, 0], ["Sn", "4e", 0, 0, 0.3738], ["O", "2a", 0, 0, 0]], "relaxed_in": "r²SCAN", "starting_structure": "a guess, made by putting other elements into another crystal's structure, and relaxing or resizing it with learned potentials"}, "ground_state": {"method": "r²SCAN", "program": "dft", "energy_above_hull_meV_per_atom": 0, "magnetic_order": "none"}, "notes_on_the_results": {"notes": ["By Löwdin's projections, Sn's valence shell holds 1.33 s and 3.41 p electrons, of which the p orbital along the axis of Vzz holds 1.16 electrons, and the two across it 1.12 each on average. These counts move charge from anions to cations, so they compare only between sites with like neighbours, and to about 0.03 electron. In our tests an imbalance of under 0.2 electron followed the gradient poorly. In a few test crystals an s electron was worth about +3.6 mm/s of shift, and a p electron −0.4.", "The remaining notes are on the crystal's structure and ground state.", "The ground state's bands, in r²SCAN, touch or overlap only slightly, and that functional can close a real gap."]}, "run_times": {"this_property": ["r²SCAN single point with electric field gradients (7 atoms, 2,304 k-points): 13 s on 16 vCPUs (AMD EPYC).", "r²SCAN single point with electric field gradients (7 atoms, 1,125 k-points): 13 s on 4 vCPUs (AMD EPYC).", "r²SCAN single point (7 atoms, 512 k-points): 18 s on 4 vCPUs (AMD EPYC).", "Together these used 5.5 vCPU-minutes."]}}